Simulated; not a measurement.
{"series": "Permittivity and gap: perovskite BaTiO₃ with n times 1 Bi for Ba and 1 Sc for Ti, with its cations in a quasi-random order, stress-free", "what_changes": "the share", "about": "These values are gathered from the members' own records, and the series may have further members that aren't given here. A pair of members is compared in the methods that have both. The methods disagree on it if two put it in opposite orders, each by more than any stated margin, and it's otherwise too close to tell if one is within that margin. Signs are counted likewise. A percentage is null where the mean size is within the margin. Agreement between methods doesn't show that they're right.", "quantities": [{"quantity": "1000 over the mean static permittivity", "methods_and_checks": [{"for": ["n = 0"], "about": "DFT in VASP at 0 K, in small ordered cells, from structures that the learned potential PET-MAD proposed. Each functional has its own relaxations. A ferroelectric cell's permittivity is that of one frozen domain. So a dopant or strain that makes it more polar can lower it here, and yet raise it at room temperature, by bringing the Curie point nearer. No such permittivity has a check against measurements. Of the checks against measurements that bear on such cells, r²SCAN+rVV10 passed 2 and missed 2, as the members' records say."}, {"for": ["n = 1 in 8 formula units, Ba₇BiTi₇ScO₂₄", "n = 2 in 8 formula units, Ba₆Bi₂Ti₆Sc₂O₂₄", "n = 4 in 8 formula units, Ba₄Bi₄Ti₄Sc₄O₂₄"], "about": "DFT in VASP at 0 K, in small ordered cells, from structures that the learned potential PET-MAD proposed. Each functional has its own relaxations. A ferroelectric cell's permittivity is that of one frozen domain. So a dopant or strain that makes it more polar can lower it here, and yet raise it at room temperature, by bringing the Curie point nearer. No such permittivity has a check against measurements. Of the checks against measurements that bear on such cells, r²SCAN+rVV10 passed 2 and missed 3, as the members' records say. It missed the check of changes with doping and alloying. A doped cell is one arrangement in one shape of cell, either of which can decide the sign of a change."}], "members": [{"member": "n = 0", "note": "By formal charges, its ions' shifts give a polarisation in µC/cm² of 23.4 in r²SCAN+rVV10, 22.7 in PBEsol and 17.7 in the LDA. Its own record lists a doubt.", "r²SCAN+rVV10": 20.5, "PBEsol": 17.9, "LDA": 11.2}, {"member": "n = 1 in 8 formula units, Ba₇BiTi₇ScO₂₄", "note": "By formal charges, its ions' shifts give a polarisation in µC/cm² of 29 in r²SCAN+rVV10, 29 in PBEsol and 26 in the LDA. Its own record lists a doubt.", "r²SCAN+rVV10": 23.7, "PBEsol": 19.7, "LDA": 15.5}, {"member": "n = 2 in 8 formula units, Ba₆Bi₂Ti₆Sc₂O₂₄", "note": "As the cell repeats, its added Bi and Sc atoms form endless rows of sites under 4 Å apart. By formal charges, its ions' shifts give a polarisation in µC/cm² of 41.4 in r²SCAN+rVV10, 40.6 in PBEsol and 37.4 in the LDA. Its own record lists a doubt.", "r²SCAN+rVV10": 18.5, "PBEsol": 18.0, "LDA": 17.0}, {"member": "n = 4 in 8 formula units, Ba₄Bi₄Ti₄Sc₄O₂₄", "note": "As the cell repeats, its added Bi and Sc atoms form an endless network of sites under 4 Å apart. By formal charges, its ions' shifts give a polarisation in µC/cm² of 52 in r²SCAN+rVV10, 53 in PBEsol and 50.9 in the LDA. Its own record lists a doubt.", "r²SCAN+rVV10": 25.1, "PBEsol": 24.3, "LDA": 23.5}], "agreement": {"margin": 0.4, "all methods": {"on_each_member's_sign": {"agree": 4, "disagree": 0}, "on_each_pair's_order": {"agree": 4, "disagree": 2}}, "PBEsol against r²SCAN+rVV10": {"on_each_member's_sign": {"agree": 4, "disagree": 0}, "on_each_pair's_order": {"agree": 5, "disagree": 0, "too_close_to_tell": 1}, "mean_difference": -1.98, "mean_absolute_difference_as_percent_of_the_mean_size": 9.0, "mean_absolute_difference_in_changes_between_members_as_percent_of_their_mean_size": 53.5}, "LDA against r²SCAN+rVV10": {"on_each_member's_sign": {"agree": 4, "disagree": 0}, "on_each_pair's_order": {"agree": 4, "disagree": 2}, "mean_difference": -5.15, "mean_absolute_difference_as_percent_of_the_mean_size": 23.5, "mean_absolute_difference_in_changes_between_members_as_percent_of_their_mean_size": 130.4}}}, {"quantity": "the permittivity between fields of ±1 MV/cm along the most polarisable axis", "methods_and_checks": [{"for": ["n = 0"], "about": "DFT in VASP at 0 K, in small ordered cells, from structures that the learned potential PET-MAD proposed. Each functional has its own relaxations. Of the checks against measurements that bear on such cells, r²SCAN+rVV10 passed none and missed 1, as the members' records say."}, {"for": ["n = 1 in 8 formula units, Ba₇BiTi₇ScO₂₄", "n = 2 in 8 formula units, Ba₆Bi₂Ti₆Sc₂O₂₄", "n = 4 in 8 formula units, Ba₄Bi₄Ti₄Sc₄O₂₄"], "about": "DFT in VASP at 0 K, in small ordered cells, from structures that the learned potential PET-MAD proposed. Each functional has its own relaxations. Of the checks against measurements that bear on such cells, r²SCAN+rVV10 passed none and missed 1, as the members' records say. A doped cell is one arrangement in one shape of cell, either of which can decide the sign of a change."}], "members": [{"member": "n = 0", "note": "The field switches it in the LDA. Its own record lists a doubt.", "r²SCAN+rVV10": 53.4, "PBEsol": 66.4, "LDA": 259.0}, {"member": "n = 1 in 8 formula units, Ba₇BiTi₇ScO₂₄", "note": "Its own record lists a doubt.", "r²SCAN+rVV10": 42.9, "PBEsol": 52.4, "LDA": 72.1}, {"member": "n = 2 in 8 formula units, Ba₆Bi₂Ti₆Sc₂O₂₄", "note": "As the cell repeats, its added Bi and Sc atoms form endless rows of sites under 4 Å apart. Its own record lists a doubt.", "r²SCAN+rVV10": 71.7, "PBEsol": 107.0, "LDA": 112.0}, {"member": "n = 4 in 8 formula units, Ba₄Bi₄Ti₄Sc₄O₂₄", "note": "As the cell repeats, its added Bi and Sc atoms form an endless network of sites under 4 Å apart. Its own record lists a doubt.", "r²SCAN+rVV10": 48.0, "PBEsol": 50.5, "LDA": 53.5}], "agreement": {"margin": 2.2, "all methods": {"on_each_member's_sign": {"agree": 4, "disagree": 0}, "on_each_pair's_order": {"agree": 4, "disagree": 2}}, "PBEsol against r²SCAN+rVV10": {"on_each_member's_sign": {"agree": 4, "disagree": 0}, "on_each_pair's_order": {"agree": 5, "disagree": 0, "too_close_to_tell": 1}, "mean_difference": 15.1, "mean_absolute_difference_as_percent_of_the_mean_size": 27.9, "mean_absolute_difference_in_changes_between_members_as_percent_of_their_mean_size": 111.0}, "LDA against r²SCAN+rVV10": {"on_each_member's_sign": {"agree": 4, "disagree": 0}, "on_each_pair's_order": {"agree": 4, "disagree": 2}, "mean_difference": 70.1, "mean_absolute_difference_as_percent_of_the_mean_size": 129.9, "mean_absolute_difference_in_changes_between_members_as_percent_of_their_mean_size": 666.0}}}, {"quantity": "the gap, in eV", "methods_and_checks": [{"for": ["n = 0"], "about": "DFT in VASP at 0 K, in small ordered cells, from structures that the learned potential PET-MAD proposed. Each functional has its own relaxations, but for the hybrids and any G₀W₀, which are on the r²SCAN+rVV10 structures. Of the checks against measurements that bear on such cells, HSE06 passed 1 and missed none, as the members' records say."}, {"for": ["n = 1 in 8 formula units, Ba₇BiTi₇ScO₂₄", "n = 2 in 8 formula units, Ba₆Bi₂Ti₆Sc₂O₂₄", "n = 4 in 8 formula units, Ba₄Bi₄Ti₄Sc₄O₂₄"], "about": "DFT in VASP at 0 K, in small ordered cells, from structures that the learned potential PET-MAD proposed. Each functional has its own relaxations, but for the hybrids and any G₀W₀, which are on the r²SCAN+rVV10 structures. Of the checks against measurements that bear on such cells, HSE06 passed 1 and missed none, as the members' records say. A doped cell is one arrangement in one shape of cell, either of which can decide the sign of a change."}], "members": [{"member": "n = 0", "note": "Its own record lists a doubt.", "r²SCAN+rVV10": 2.75, "PBEsol": 2.32, "LDA": 2.13, "HSE06": 3.87, "dielectric-dependent hybrid": 3.88, "G₀W₀": 4.3}, {"member": "n = 1 in 8 formula units, Ba₇BiTi₇ScO₂₄", "note": "Its own record lists a doubt.", "r²SCAN+rVV10": 3.0, "PBEsol": 2.57, "LDA": 2.43, "HSE06": 4.13, "dielectric-dependent hybrid": 4.17}, {"member": "n = 2 in 8 formula units, Ba₆Bi₂Ti₆Sc₂O₂₄", "note": "As the cell repeats, its added Bi and Sc atoms form endless rows of sites under 4 Å apart. Its own record lists a doubt.", "r²SCAN+rVV10": 2.9, "PBEsol": 2.54, "LDA": 2.49, "HSE06": 4.08, "dielectric-dependent hybrid": 4.14}, {"member": "n = 4 in 8 formula units, Ba₄Bi₄Ti₄Sc₄O₂₄", "note": "As the cell repeats, its added Bi and Sc atoms form an endless network of sites under 4 Å apart. Its own record lists a doubt.", "r²SCAN+rVV10": 3.47, "PBEsol": 3.09, "LDA": 3.04, "HSE06": 4.54, "dielectric-dependent hybrid": 4.65}], "agreement": {"margin": 0.02, "all methods": {"on_each_member's_sign": {"agree": 4, "disagree": 0}, "on_each_pair's_order": {"agree": 5, "disagree": 1}}, "PBEsol against r²SCAN+rVV10": {"on_each_member's_sign": {"agree": 4, "disagree": 0}, "on_each_pair's_order": {"agree": 6, "disagree": 0}, "mean_difference": -0.4, "mean_absolute_difference_as_percent_of_the_mean_size": 13.2, "mean_absolute_difference_in_changes_between_members_as_percent_of_their_mean_size": 11.5}, "LDA against r²SCAN+rVV10": {"on_each_member's_sign": {"agree": 4, "disagree": 0}, "on_each_pair's_order": {"agree": 5, "disagree": 1}, "mean_difference": -0.507, "mean_absolute_difference_as_percent_of_the_mean_size": 16.7, "mean_absolute_difference_in_changes_between_members_as_percent_of_their_mean_size": 34.1}, "HSE06 against r²SCAN+rVV10": {"on_each_member's_sign": {"agree": 4, "disagree": 0}, "on_each_pair's_order": {"agree": 6, "disagree": 0}, "mean_difference": 1.12, "mean_absolute_difference_as_percent_of_the_mean_size": 37.1, "mean_absolute_difference_in_changes_between_members_as_percent_of_their_mean_size": 15.0}, "dielectric-dependent hybrid against r²SCAN+rVV10": {"on_each_member's_sign": {"agree": 4, "disagree": 0}, "on_each_pair's_order": {"agree": 6, "disagree": 0}, "mean_difference": 1.18, "mean_absolute_difference_as_percent_of_the_mean_size": 38.9, "mean_absolute_difference_in_changes_between_members_as_percent_of_their_mean_size": 15.0}}}]}